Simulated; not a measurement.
{"formula": "CuSeCl", "space_group": "Cmce", "property": "relaxed structure and formation energy", "method": {"name": "r²SCAN+rVV10", "program": "dft", "known_error": "On layered crystals in our tests, it missed measured formation enthalpies by 0.08 eV per atom and volumes by 1.9% on average. Its competing phases and elements may have used any of our builds. Put on one zero, their energies agreed within 0.13 meV per atom in nine of ten, but about one magnetic run in fifty ended in another state."}, "notes": ["The hull is built from a list of measured and predicted phases of these elements, in the same method. Most of those were relaxed by a learned potential and then loosely by DFT, which in a few left the potential's cell as it was.", "In our tests the cohesive energies of 22 transition metals missed by 0.4 eV per atom on average, and a compound carries its elements' errors in proportion.", "The formation energy is relative to fcc Cu, trigonal Se and Cl₂ molecules.", "r²SCAN binds monovalent Cu in halides too weakly against divalent Cu and the metal, by 0.3 to 0.5 eV for each Cu atom in our tests against measurement. So it makes the real CuCl, CuBr and CuI unstable, and halides with less Cu too stable.", "Its gap is called direct or indirect in the zone of the magnetic cell, which is twice as large as the crystal's primitive cell and folds its bands.", "r²SCAN+rVV10 can choose the wrong magnetic order, or give one to a crystal that really has none."], "caution": "Some of these results are doubtful; see the notes after them.", "structure": {"cell": {"a": 6.264, "b": 12.848, "c": 6.861}, "sites": [["Cu", "8e", 0.25, 0.0763, 0.25], ["Se", "8f", 0, 0.05, 0.6414], ["Cl", "8f", 0, 0.1768, 0.0941]], "relaxed_in": "r²SCAN+rVV10", "before_relaxation": {"source": "a calculated one from the Alexandria database", "space_group": "Cmce", "cell": {"a": 6.244, "b": 13.44, "c": 7.707}, "sites": [["Cu", "8e", 0.25, 0.0847, 0.25], ["Se", "8f", 0, 0.0358, 0.6374], ["Cl", "8f", 0, 0.1819, 0.1139]]}}, "values": {"formation_energy_eV_per_atom": -0.404, "energy_above_hull_meV_per_atom": 75, "cohesive_energy_eV_per_atom": 3.12, "band_gap_eV": 0.15, "gap_is_direct": false, "least_direct_gap_eV": 0.21, "density_g_per_cm3": 4.28, "volume_Å3_per_atom": 23.01, "magnetic_order": "antiferromagnetic", "kind_of_order_is_decided_in_this_method": true, "net_moment_μB_per_formula_unit": 0.0, "dimensions_of_bonding": 2, "is_polar": false, "nearest_neighbours_Å": {"Cu–Cl": 2.29, "Se–Se": 2.33}, "neighbours": {"Cu": "2 Cl at 2.29 Å, 4 Se (2 at 2.37 and 2 at 3.13 Å) and 2 Cu at 3.13 Å", "Se": "1 Se at 2.33 Å and 4 Cu (2 at 2.37 and 2 at 3.13 Å)", "Cl": "2 Cu at 2.29 Å (86° apart)"}, "lowest_mixture_of_other_formulas": [{"formula": "CuSe2Cl", "space_group": "P2_1/c", "share_of_atoms": 0.444, "formation_energy_eV_per_atom": -0.38, "structure_is_from": "the Materials Project"}, {"formula": "CuCl2", "space_group": "C2/m", "share_of_atoms": 0.333, "formation_energy_eV_per_atom": -0.804, "structure_is_from": "the Materials Project"}, {"formula": "CuSe", "space_group": "P-3m1", "share_of_atoms": 0.222, "formation_energy_eV_per_atom": -0.189, "structure_is_from": "our own calculations"}], "energy_above_that_mixture_meV_per_atom": 75}, "notes_on_the_results": {"notes": ["DFT reaches this structure both by itself and after a learned potential has taken the relaxation's first steps. No distortion of lower symmetry was looked for, except any that an order of spins or orbitals brings, so the crystal may be unstable against one.", "Through its 4 Se and 2 Cl, Cu shares faces with 2 Cu, and edges with 4 Cu.", "The strongest bonds, judged by their lengths, form layers, and the shortest contact between those is Se–Cl at 3.52 Å.", "Another structure of this formula, one from Alexandria in space group P2_1/c, lies 71 meV per atom below the crystal. That structure has a formation energy of −0.475 eV per atom and 21.7 Å³ per atom, and is listed with 12 atoms in its primitive cell. On its own mesh of k-points, that structure's gap is 0.6 eV in r²SCAN+rVV10 (a full calculation, which looks between those k-points, may find it up to 1 eV narrower, or closed).", "In r²SCAN+rVV10, a gap as narrow as this crystal's is often half the real one, or less."]}, "run_times": {"relaxation_and_ground_state": ["The learned potential PET-MAD, first guess at the structure, which DFT may not use (12 atoms): 13 s on 4 vCPUs (Intel Xeon).", "r²SCAN+rVV10 single point, 21 runs: from 10 s (12 atoms, 135 k-points, light settings) to 2.3 min (24 atoms, 72 k-points, spin-polarised, light settings) on 4 vCPUs, summing to 16 min.", "r²SCAN+rVV10 single point, 6 runs (spin-polarised, light settings): from 8 s (12 atoms, 135 k-points) to 27 s (24 atoms, 80 k-points) on 16 vCPUs, summing to 88 s.", "r²SCAN+rVV10 relaxation, 5 runs: from 7 s (12 atoms, 36 k-points, 7 steps) to 90 s (24 atoms, 160 k-points, spin-polarised, 5 steps) on 16 vCPUs, summing to 2.2 min.", "r²SCAN+rVV10 relaxation (12 atoms, 36 k-points, 5 steps): 11 s on 4 vCPUs (AMD EPYC 9R45).", "r²SCAN+rVV10 single point with band energies, 5 runs (24 atoms, 160 k-points, spin-polarised): from 27 s (bands at 15 k-points) to 2.1 min (bands at 37 k-points) on 16 vCPUs, summing to 7.5 min.", "Together these used 4.1 vCPU-hours."]}}